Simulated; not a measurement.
{"formula": "AgAlSiO4", "space_group": "I-4", "property": "Raman spectrum", "method": {"name": "harmonic modes at Γ, from force constants, Born charges and Raman tensors by perturbation theory in r²SCAN, with Placzek's formula for a powder's areas at 532 nm and 300 K, off resonance", "program": "The DFT code, with our own scripts for the modes, their symmetries and their areas", "known_error": "In our tests on 40 insulators, half of 110 measured Raman lines were met within 1.4%, and nine in ten within 7%; the line of largest area was the one that is measured strongest in 8 of 10 crystals (whose spectra we took from memory), and no efficiency was set against a measured one."}, "notes": ["Strongest means of largest area. Widths aren't calculated, and a narrow line may stand taller.", "Only a few kinds of bond are examined in naming a mode's motion, so it may also stretch others.", "Stability away from Γ wasn't calculated.", "The remaining notes are on the crystal's structure and ground state.", "r²SCAN puts Cu's and Ag's filled d levels too high, so such a compound's gap is typically 0.8 to 1.5 eV too narrow, and can close."], "caution": "Some of these results are doubtful; see the notes after them.", "values": {"lines_allowed_by_symmetry": 13, "strongest_line_cm-1": 403, "strongest_line_percent_of_area": 33, "strongest_line_efficiency_1e-9_per_cm_per_sr": 32, "total_efficiency_1e-9_per_cm_per_sr": 95, "lines": [{"frequency_cm-1": 82, "symmetry": "B", "area_percent_of_strongest": 66, "kinetic_energy_and_motion": "Ag 52%, O 26%"}, {"frequency_cm-1": 107, "symmetry": "E", "area_percent_of_strongest": 51, "kinetic_energy_and_motion": "Ag 45%, O 37%"}, {"frequency_cm-1": 201, "symmetry": "E", "area_percent_of_strongest": 5, "kinetic_energy_and_motion": "O 84%"}, {"frequency_cm-1": 354, "symmetry": "A", "area_percent_of_strongest": 28, "kinetic_energy_and_motion": "O 100%"}, {"frequency_cm-1": 397, "symmetry": "B", "area_percent_of_strongest": "<1", "kinetic_energy_and_motion": "O 68%, Al 31%"}, {"frequency_cm-1": 403, "symmetry": "A", "area_percent_of_strongest": 100, "kinetic_energy_and_motion": "O 100%"}, {"frequency_cm-1": 434, "symmetry": "E", "area_percent_of_strongest": "<1", "kinetic_energy_and_motion": "O 51%, Al 31%, Si 18%"}, {"frequency_cm-1": 435, "symmetry": "B", "area_percent_of_strongest": "<1", "kinetic_energy_and_motion": "O 83%, Si 17%"}, {"frequency_cm-1": 646, "symmetry": "B", "area_percent_of_strongest": 8, "kinetic_energy_and_motion": "Al 42%, Si 33%, O 25%"}, {"frequency_cm-1": 670, "symmetry": "E", "area_percent_of_strongest": 3, "kinetic_energy_and_motion": "Al 40%, Si 30%, O 30%"}, {"frequency_cm-1": 966, "symmetry": "B", "area_percent_of_strongest": 2, "kinetic_energy_and_motion": "O 70%, Si 27%; stretches Si–O"}, {"frequency_cm-1": 967, "symmetry": "A", "area_percent_of_strongest": 29, "kinetic_energy_and_motion": "O 100%; stretches Si–O"}, {"frequency_cm-1": 978, "symmetry": "E", "area_percent_of_strongest": 6, "kinetic_energy_and_motion": "O 70%, Si 27%; stretches Si–O"}], "optical_modes_by_where_symmetry_allows_them": {"Raman": "3A", "Raman and infrared": "5B + 5E"}, "mean_electronic_permittivity": 2.83}, "structure": {"cell": {"a": 4.991, "c": 7.614}, "sites": [["Ag", "2a", 0, 0, 0], ["Al", "2b", 0, 0, 0.5], ["Si", "2c", 0, 0.5, 0.25], ["O", "8g", 0.1246, 0.2633, 0.3716]], "relaxed_in": "r²SCAN", "starting_structure": "a calculated one from the Alexandria database"}, "ground_state": {"method": "r²SCAN", "program": "dft", "energy_above_hull_meV_per_atom": 30, "magnetic_order": "none"}, "notes_on_the_results": {"notes": ["The line at 82 cm⁻¹ is 66% as strong as the strongest, so the calculation's error could make them change places.", "In the vibration at 403 cm⁻¹, with the largest move of an atom taken as 0.1 Å, the first-order changes of length include +0.03 Å for Si–O (1.63 Å long), +0.05 Å for Al–O (1.75 Å long) and −0.09 Å for Ag–O (2.42 Å long).", "Polar modes are given at their transverse frequencies, with only the Raman area that is scattered within about 15 cm⁻¹ of those. Their longitudinal and oblique waves scatter at other frequencies, up to 1069 cm⁻¹, and are left out of the lines, the total and the shares."]}, "run_times": {"this_property": ["r²SCAN DFPT Γ-point phonons, permittivity and Born charges with their ground state (7 atoms, 5×5×5 k-mesh, further k-points of its own for the field's response): 13 s on 16 vCPUs (Intel Xeon).", "r²SCAN DFPT Raman tensors and χ⁽²⁾ with their ground state (7 atoms, 4×4×4 k-mesh, 5×5×5 k-mesh for the density and further k-points of its own for the field's response): 11 s on 16 vCPUs (Intel Xeon).", "Together these used 6.4 vCPU-minutes."]}}